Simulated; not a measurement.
{"formula": "LiBa2Pt", "space_group": "R3m", "property": "Bader charges", "method": {"name": "r²SCAN+rVV10, with Bader's analysis of the density", "program": "our DFT code", "known_error": "In our tests on over 100 crystals, our DFT code's and VASP's mean charges of an element differed by 0.01 e in the median, and by about 0.3 e at most, in perchlorates, where our DFT code's match a calculation with all the electrons."}, "notes": ["Sites are numbered by element in the order of the structure's list, and are given only where an element's atoms differ by 0.05 e or more.", "A Bader charge is not an oxidation state: in a salt it's usually smaller, and in an alloy it also counts how the atoms share the space.", "Our own script averages the atoms' charges, and gives any maximum of the density on a bond between two like atoms of a non-metal or metalloid to those atoms.", "Electrons between the atoms, as in an electride, count as an atom's unless the density has a maximum there.", "The values leave out spin–orbit coupling."], "caution": "The crystal's structure or ground state is in some doubt; see the notes after the results.", "structure": {"cell": {"a": 4.516, "c": 24.414}, "sites": [["Li", "3a", 0, 0, 0], ["Ba", "3a", 0, 0, 0.2479], ["Ba", "3a", 0, 0, 0.419], ["Pt", "3a", 0, 0, 0.6661]], "relaxed_in": "r²SCAN+rVV10", "starting_structure": "a calculated one from the Alexandria database"}, "values": {"mean_charges_e": {"Li": 0.83, "Ba": 0.72, "Pt": -2.28}, "charges_of_unlike_sites_e": {"Ba1": 0.67, "Ba2": 0.78}, "mean_basin_volumes_Å3": {"Li": 3.8, "Ba": 46.7, "Pt": 46.5}}, "ground_state": {"method": "r²SCAN+rVV10", "program": "our DFT code", "energy_above_hull_meV_per_atom": 39, "magnetic_order": "ferromagnetic", "kind_of_order_is_decided_in_this_method": false}, "notes_on_the_results": {"notes": ["The remaining notes are on the crystal's structure and ground state.", "The magnetic order is undecided, since a rougher run with opposed spins, which are slight within the atomic spheres, ended near or below parallel spins and wasn't followed up. DFT often gives a metal weak moments that the real one lacks, so this one's may not be real."]}, "run_times": {"this_property": ["Our DFT code, r²SCAN+rVV10 single point with Bader charges (4 atoms, 1,728 k-points, spin-polarised): 2.9 min on 16 vCPUs (Intel Xeon)."]}}